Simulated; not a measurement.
{"formula": "Na5Li3Cl8", "space_group": "R-3m", "property": "effective masses", "method": {"name": "r²SCAN without spin–orbit coupling or phonons, as the bare bands' conductivity masses, averaged over each edge's carriers at 300 K", "program": "The DFT code and BoltzTraP2 26.3.1", "known_error": "In our tests against HSE06 with spin–orbit coupling, r²SCAN's mean masses were 8% off for the electrons of 12 semiconductors and 13% off for the holes of nine, which were mostly too light."}, "notes": ["A carrier's mass is the harmonic mean over directions.", "The distance to the next band is the least at one k-point, among the states within 0.1 eV of the edge.", "The remaining notes are on the crystal's structure and ground state.", "The gap of a halide in r²SCAN is typically 25 to 35% too narrow, by our tests."], "values": {"electron_mass_mₑ": 0.44, "electron_masses_by_direction_mₑ": {"in the ab plane": 0.44, "along c": 0.43}, "electron_density_of_states_mass_mₑ": 0.43, "effective_density_of_conduction_states_at_300_K_per_cm3": 7.2e+18, "conduction_bottom_at": "Γ", "distance_to_the_next_conduction_band_eV": 1.3, "hole_mass_mₑ": 2.9, "hole_masses_by_direction_mₑ": {"in the ab plane": 2.7, "along c": 3.1}, "hole_density_of_states_mass_mₑ": 7.7, "effective_density_of_valence_states_at_300_K_per_cm3": 5.4e+20, "valence_top_at": "Γ", "distance_to_the_next_valence_band_eV": 0.0}, "structure": {"cell": {"a": 7.674, "c": 18.889}, "sites": [["Na", "3a", 0, 0, 0], ["Na", "3b", 0, 0, 0.5], ["Na", "9d", 0.5, 0, 0.5], ["Li", "9e", 0.5, 0, 0], ["Cl", "6c", 0, 0, 0.2562], ["Cl", "18h", 0.1621, 0.8379, 0.5879]], "relaxed_in": "r²SCAN", "starting_structure": "a calculated one from the Alexandria database"}, "ground_state": {"method": "r²SCAN", "program": "dft", "energy_above_hull_meV_per_atom": 17, "magnetic_order": "none"}, "notes_on_the_results": {"notes": ["Two bands meet at the valence top, to within 5 meV."]}, "run_times": {"this_property": ["r²SCAN single point with band energies (16 atoms, 3×3×3 k-mesh, bands at 32 k-points): 12 s on 4 vCPUs (Intel Xeon).", "r²SCAN single point with band energies, 4 runs (16 atoms, 3×3×3 k-mesh): from 7 s (bands at 181 k-points) to 17 s (bands at 260 k-points) on 16 vCPUs, summing to 47 s.", "BoltzTraP2, band interpolation and Boltzmann transport (16 atoms, 12 bands, 449 irreducible k-points): 7 s on 4 vCPUs (AMD EPYC).", "Together these used 14 vCPU-minutes."]}}